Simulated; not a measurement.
{"formula": "CuAl", "space_group": "Pnma", "property": "surface energy and work function", "of": {"face": "(1 0 0)", "termination": "Al, with Cu at 0.54 Å beneath it as cut"}, "method": {"name": "r²SCAN on a slab", "program": "dft", "known_error": "In our r²SCAN tests, work functions were 0.2 eV too low on average and up to 0.7 (37 faces of 16 crystals), and five elements' mean surface energies within 21% of measurement; compounds' are untested."}, "notes": ["The surface stress is rough: in our test on one face of a metal, it went from 0.8 to 1.9 N/m with the mesh and the thickness.", "The cut breaks 29.0 Cu–Al (2.49 to 2.59 Å), 9.7 Al–Al (2.83 Å) and 9.7 Cu–Cu (2.78 Å) bonds per nm², for the two new faces together.", "The slab is bare and stoichiometric. A learned potential (PET-OMat) chose its cut and starting positions, from which r²SCAN relaxed it. A reconstruction may have been missed, and no other thickness was tried."], "caution": "The crystal's structure or ground state is in some doubt; see the notes after the results.", "structure": {"cell": {"a": 5.146, "b": 4.07, "c": 5.08}, "sites": [["Cu", "4c", 0.0423, 0.25, 0.1472], ["Al", "4c", 0.1464, 0.25, 0.634]], "relaxed_in": "r²SCAN", "starting_structure": "a calculated one from the Alexandria database", "slab": {"atoms": 24, "thickness_A": 15.4, "surface_cell": {"a": 4.07, "b": 5.08, "gamma": 90.0}}}, "values": {"surface_energy_J_per_m2": 1.21, "work_function_eV": 4.35, "tensile_surface_stress_averaged_over_directions_N_per_m": -0.5, "outer_atoms_move_out_from_slab_middle_A": {"Al": -0.28}}, "ground_state": {"method": "r²SCAN", "program": "dft", "energy_above_hull_meV_per_atom": 31, "magnetic_order": "none"}, "notes_on_the_results": {"notes": ["The remaining notes are on the crystal's structure and ground state.", "The crystal lies 31 meV per atom above another structure of this formula, a measured one (COD 9017528) in space group C2/m."]}, "run_times": {"this_property": ["The learned potential PET-OMat, first guess at the structure, which DFT may not use (8 atoms): 14 s on 4 vCPUs (AMD EPYC).", "The learned potential PET-OMat, screening and relaxations of candidate slabs, 3 runs (at most 112 atoms): from 35 s (1 face) to 3.1 min (13 faces) on 16 vCPUs (Intel Xeon), summing to 4.5 min.", "r²SCAN relaxation in a fixed cell, 3 runs (24 atoms, cell with vacuum): from 18 s (56 k-points, 3 steps) to 49 s (72 k-points, 5 steps) on 16 vCPUs (AMD EPYC), summing to 86 s.", "r²SCAN single point, 6 runs: from 9 s (8 atoms, 2,002 k-points) to 54 s (24 atoms, 154 k-points, cell with vacuum) on 16 vCPUs (AMD EPYC), summing to 2.4 min.", "Together these used 2.2 vCPU-hours.", "These runs were for 3 cuts of its faces together."]}}